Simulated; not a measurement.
{"formula": "Mg14AgGa", "space_group": "Amm2", "property": "Bader charges", "method": {"name": "r²SCAN, with Bader's analysis of the density", "program": "our DFT code", "known_error": "In our tests on over 100 crystals, our DFT code's and VASP's mean charges of an element differed by 0.01 e in the median, and by about 0.3 e at most, in perchlorates, where our DFT code's match a calculation with all the electrons."}, "notes": ["A Bader charge is not an oxidation state: in a salt it's usually smaller, and in an alloy it also counts how the atoms share the space.", "Our own script averages the atoms' charges, and gives any maximum of the density on a bond between two like atoms of a non-metal or metalloid to those atoms.", "Electrons between the atoms, as in an electride, count as an atom's unless the density has a maximum there."], "caution": "Some of these results are doubtful; see the notes after them.", "structure": {"cell": {"a": 10.076, "b": 6.366, "c": 10.71}, "sites": [["Mg", "2a", 0, 0, 0.0001], ["Mg", "2a", 0, 0, 0.5], ["Mg", "4c", 0.2508, 0, 0.1748], ["Mg", "4c", 0.2516, 0, 0.6749], ["Mg", "4d", 0, 0.25, 0.7531], ["Mg", "4e", 0.5, 0.25, 0.103], ["Mg", "8f", 0.2658, 0.2495, 0.921], ["Ag", "2b", 0.5, 0, 0.8423], ["Ga", "2b", 0.5, 0, 0.3422]], "relaxed_in": "r²SCAN", "starting_structure": "a calculated one from the Alexandria database"}, "values": {"mean_charges_e": {"Mg": null, "Ag": -2.54, "Ga": -2.35}, "mean_basin_volumes_Å3": {"Mg": 16.2, "Ag": 42.4, "Ga": 41.1}, "electrons_outside_the_atoms_per_formula_unit": null}, "ground_state": {"method": "r²SCAN", "program": "our DFT code", "energy_above_hull_meV_per_atom": 50, "magnetic_order": "none"}, "notes_on_the_results": {"notes": ["The density has maxima away from the nuclei, whose 3.39 electrons per formula unit belong to no atom.", "Some are so faint that a small change of the density could remove them. Mg has +0.59 e with them and about +0.35 without, so its charge is not settled.", "The basins leave out 10% of the cell, where the density is under 0.001 electrons per bohr³ or belongs to no atom."]}, "run_times": {"this_property": ["Our DFT code, r²SCAN single point with Bader charges (16 atoms, 640 k-points): 82 s on 16 vCPUs (Intel Xeon)."]}}